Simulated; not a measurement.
{"formula": "YZrZn6", "space_group": "P-6m2", "property": "relaxed structure and formation energy", "method": {"name": "r²SCAN", "program": "dft", "known_error": "On alloys and other crystals with few anions or none in our tests, it missed measured formation enthalpies by 0.05 eV per atom and volumes by 1.5% on average. Its competing phases and elements may have used any of our builds. Put on one zero, their energies agreed within 0.13 meV per atom in nine of ten, but about one magnetic run in fifty ended in another state."}, "notes": ["A learned potential took the relaxation's first steps, and DFT finished it. No distortion of lower symmetry was looked for, except any that an order of spins or orbitals brings, so the crystal may be unstable against one.", "The hull is built from a list of measured and predicted phases of these elements, in the same method. Most of those were relaxed by a learned potential and then loosely by DFT, which in a few left the potential's cell as it was.", "In our tests the cohesive energies of 22 transition metals missed by 0.4 eV per atom on average, and a compound carries its elements' errors in proportion.", "The states at the Fermi level are averaged over about 0.1 eV.", "A label such as Zn1 counts that element's sites, in the structure's order.", "The formation energy is relative to hcp Y (ferromagnetic in r²SCAN, unlike the real metal; the moments lower that metal by about 40 meV per Y atom), ω-Zr (lower in r²SCAN than its usual form) and hcp Zn.", "Our list of phases has no other structure of this formula, so none was compared."], "caution": "Some of these results are doubtful; see the notes after them.", "values": {"formation_energy_eV_per_atom": -0.319, "energy_above_hull_meV_per_atom": 57, "cohesive_energy_eV_per_atom": 2.65, "band_gap_eV": 0.0, "states_at_fermi_level_per_eV_per_atom": 0.45, "unenhanced_sommerfeld_coefficient_mJ_per_K2_per_mol_of_atoms": 1.07, "density_g_per_cm3": 6.97, "volume_Å3_per_atom": 17.04, "magnetic_order": "none", "dimensions_of_bonding": 3, "is_polar": false, "nearest_neighbours_Å": {"Zn–Zn": 2.69, "Zr–Zn": 2.85, "Y–Zn": 2.9}, "neighbours": {"Y": "12 Zn (6 at 2.90 and 6 at 3.02 Å) [anticuboctahedron]", "Zr": "12 Zn (6 at 2.85 and 6 at 3.02 Å) [anticuboctahedron]", "Zn1": "8 Zn (4 at 2.69, 2 at 2.81 and 2 at 3.22 Å), 2 Zr at 2.85 Å and 2 Y at 3.02 Å [anticuboctahedron]", "Zn2": "8 Zn (4 at 2.69, 2 at 2.70 and 2 at 3.33 Å), 2 Y at 2.90 Å and 2 Zr at 3.02 Å [anticuboctahedron]"}, "lowest_mixture_of_other_formulas": [{"formula": "YZr2Zn9", "space_group": "R-3m", "share_of_atoms": 0.75, "formation_energy_eV_per_atom": -0.366, "structure_is_from": "Alexandria"}, {"formula": "YZn3", "space_group": "Pnma", "share_of_atoms": 0.25, "formation_energy_eV_per_atom": -0.407, "structure_is_from": "the Materials Project"}], "energy_above_that_mixture_meV_per_atom": 57}, "structure": {"cell": {"a": 6.029, "c": 4.331}, "sites": [["Y", "1a", 0, 0, 0], ["Zr", "1d", "1/3", "2/3", 0.5], ["Zn", "3j", 0.5113, 0.4887, 0], ["Zn", "3k", 0.8158, 0.1842, 0.5]], "relaxed_in": "r²SCAN", "before_relaxation": {"source": "a calculated one from the Alexandria database", "space_group": "P-6m2", "cell": {"a": 6.059, "c": 4.415}, "sites": [["Y", "1a", 0, 0, 0], ["Zr", "1d", "1/3", "2/3", 0.5], ["Zn", "3j", 0.5087, 0.4913, 0], ["Zn", "3k", 0.8181, 0.1819, 0.5]]}}, "notes_on_the_results": {"notes": ["In a separate calculation of its elastic constants at 0 K, a strain lowered the structure's energy, so it came out mechanically unstable. These values are for it undistorted.", "No lower state came from starting with parallel or opposed spins."]}, "run_times": {"relaxation_and_ground_state": ["The learned potential PET-MAD, first guess at the structure, which DFT may not use (8 atoms): 13 s on 4 vCPUs (AMD EPYC).", "r²SCAN single point, 7 runs: from 8 s (8 atoms, 288 k-points, light settings) to 26 s (16 atoms, 144 k-points, spin-polarised, light settings) on 4 vCPUs (AMD EPYC), summing to 96 s.", "r²SCAN single point, 2 runs (16 atoms, 144 k-points, spin-polarised, light settings): 14 to 24 s each on 16 vCPUs.", "r²SCAN relaxation (8 atoms, 324 k-points, 5 steps): 16 s on 4 vCPUs (AMD EPYC).", "r²SCAN single point with band energies (8 atoms, 441 k-points, bands at 152 k-points): 20 s on 4 vCPUs (AMD EPYC).", "Together these used 20 vCPU-minutes."]}}